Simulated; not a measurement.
{"formula": "C19H13N", "space_group": "C2/c", "property": "Bader charges", "method": {"name": "r²SCAN+rVV10, with Bader's analysis of the density", "program": "our DFT code", "known_error": "In our tests on over 100 crystals, our DFT code's and VASP's mean charges of an element differed by 0.01 e in the median, and by about 0.3 e at most, in perchlorates, where our DFT code's match a calculation with all the electrons."}, "notes": ["Sites are numbered by element in the order of the structure's list, and are given only where an element's atoms differ by 0.05 e or more.", "A Bader charge is not an oxidation state: in a salt it's usually smaller, and in an alloy it also counts how the atoms share the space.", "Our own script averages the atoms' charges, and gives any maximum of the density on a bond between two like atoms of a non-metal or metalloid to those atoms.", "The remaining notes are on the crystal's structure and ground state.", "In a crystal of molecules, the gap in r²SCAN+rVV10 was typically 35 to 45% narrower than by G₀W₀ in our tests."], "values": {"mean_charges_e": {"C": 0.03, "H": 0.06, "N": -1.29}, "charges_of_unlike_sites_e": {"C1": -0.02, "C2": -0.03, "C3": -0.02, "C4": -0.04, "C5": -0.05, "C6": -0.05, "C7": -0.04, "C8": 0.55, "C9": -0.05, "C10": -0.01, "C11": -0.01}, "mean_basin_volumes_Å3": {"C": 10.7, "H": 6.3, "N": 16.2}}, "structure": {"cell": {"a": 5.991, "b": 20.713, "c": 9.946, "beta": 102.31}, "sites": [["C", "4e", 0, 0.0032, 0.25], ["C", "4e", 0, 0.7952, 0.25], ["C", "4e", 0, 0.9315, 0.25], ["C", "8f", 0.0697, 0.3273, 0.4711], ["C", "8f", 0.0715, 0.3957, 0.4704], ["C", "8f", 0.1114, 0.4296, 0.1009], ["C", "8f", 0.1156, 0.2946, 0.1012], ["C", "8f", 0.1372, 0.1055, 0.1865], ["C", "8f", 0.143, 0.0385, 0.1835], ["C", "8f", 0.1901, 0.1719, 0.8237], ["C", "8f", 0.1914, 0.1023, 0.8234], ["H", "4e", 0, 0.7427, 0.25], ["H", "8f", 0.1074, 0.4819, 0.1016], ["H", "8f", 0.1168, 0.2423, 0.1043], ["H", "8f", 0.2166, 0.3017, 0.5294], ["H", "8f", 0.2216, 0.4209, 0.526], ["H", "8f", 0.2483, 0.1332, 0.1346], ["H", "8f", 0.2576, 0.0139, 0.1297], ["N", "4e", 0, 0.1394, 0.25]], "relaxed_in": "r²SCAN+rVV10", "starting_structure": "a measured one from the Crystallography Open Database"}, "ground_state": {"method": "r²SCAN+rVV10", "program": "our DFT code", "energy_above_hull_meV_per_atom": 174, "magnetic_order": "none"}, "notes_on_the_results": {"notes": ["The remaining notes are on the crystal's structure and ground state.", "Its volume ends 5% smaller than in the measured structure from which it began. The calculation leaves out thermal and zero-point expansion."]}, "run_times": {"this_property": ["Our DFT code, r²SCAN+rVV10 single point with Bader charges (66 atoms, 60 k-points): 33 s on 16 vCPUs (Intel Xeon)."]}}